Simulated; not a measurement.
{"formula": "Ti4NiPd", "space_group": "P4/mmm", "property": "surface energy and work function", "of": {"face": "(1 0 0)", "termination": "half a plane of Ti2Pd, with Ti2Ni at 1.52 Å beneath it as cut"}, "method": {"name": "r²SCAN on a slab", "program": "dft", "known_error": "In our r²SCAN tests, work functions were 0.2 eV too low on average and up to 0.7 (37 faces of 16 crystals), and five elements' mean surface energies within 21% of measurement; compounds' are untested."}, "notes": ["The slab has no spin, so any moment that Ni would take up at the face is left out.", "The surface stress is rough: in our test on one face of a metal, it went from 0.8 to 1.9 N/m with the mesh and the thickness.", "The cut leaves half of one plane on each side, and a face that ends in a whole plane can have very different values.", "The slab is bare and stoichiometric. A learned potential (PET-OMat) chose its cut and starting positions, from which r²SCAN relaxed it. A reconstruction may have been missed, and no other thickness was tried."], "values": {"surface_energy_J_per_m2": 2.34, "work_function_eV": 3.35, "tensile_surface_stress_averaged_over_directions_N_per_m": 2.5, "outer_atoms_move_out_from_slab_middle_A": {"Ti": -0.26, "Pd": -0.04}}, "structure": {"cell": {"a": 3.038, "c": 9.875}, "sites": [["Ti", "2g", 0, 0, 0.3293], ["Ti", "2h", 0.5, 0.5, 0.151], ["Ni", "1a", 0, 0, 0], ["Pd", "1d", 0.5, 0.5, 0.5]], "relaxed_in": "r²SCAN", "starting_structure": "a calculated one from the Open Quantum Materials Database", "slab": {"atoms": 60, "thickness_A": 15.2, "surface_cell": {"a": 3.04, "b": 19.75, "gamma": 90.0}}}, "ground_state": {"method": "r²SCAN", "program": "dft", "energy_above_hull_meV_per_atom": 2, "magnetic_order": "none"}, "notes_on_the_results": {"notes": ["The cut breaks 30.0 Ti–Ti (2.78 to 3.04 Å), 13.3 Ti–Ni (2.61 Å), 13.3 Ti–Pd (2.73 Å), 3.3 Ni–Ni (3.04 Å) and 3.3 Pd–Pd (3.04 Å) bonds per nm², for the two new faces together.", "Another cut of this face gives 2.34 J/m², as the mean of its two sides."]}, "run_times": {"this_property": ["The learned potential PET-OMat, first guess at the structure, which DFT may not use (6 atoms): 7 s on 4 vCPUs (AMD EPYC).", "The learned potential PET-OMat, screening and relaxations of candidate slabs, 3 runs (at most 112 atoms): from 47 s (1 face) to 3.3 min (14 faces) on 16 vCPUs, summing to 4.9 min.", "r²SCAN relaxation in a fixed cell, 5 runs (cell with vacuum): from 31 s (12 atoms, 144 k-points, 4 steps) to 2.3 min (60 atoms, 24 k-points, 6 steps) on 16 vCPUs, summing to 6.3 min.", "r²SCAN single point, 4 runs: from 15 s (6 atoms, 2,268 k-points) to 38 s (12 atoms, 324 k-points, cell with vacuum) on 4 vCPUs (AMD EPYC), summing to 1.8 min.", "r²SCAN single point, 6 runs: from 17 s (12 atoms, 1,188 k-points) to 96 s (60 atoms, 54 k-points, cell with vacuum) on 16 vCPUs, summing to 4.8 min.", "Together these used 4.4 vCPU-hours.", "These runs were for 5 cuts of its faces together."]}}